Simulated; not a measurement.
{"formula": "Ca5FePb3", "space_group": "P6_3/mcm", "property": "relaxed structure and formation energy", "method": {"name": "r²SCAN", "program": "our DFT code", "known_error": "On magnetic metals in our tests, it missed measured formation enthalpies by 0.08 eV per atom and volumes by 2% on average. Its competing phases and elements may have used any of our builds. Put on one zero, their energies agreed within 0.13 meV per atom in nine of ten, but about one magnetic run in fifty ended in another state."}, "notes": ["A learned potential took the relaxation's first steps, and DFT finished it. No distortion of lower symmetry was looked for, except any that an order of spins or orbitals brings, so the crystal may be unstable against one.", "The values with spin–orbit coupling rest on a further run, with no atom moved and the spins started along c. All the others leave it out. In our tests on six compounds, our DFT code and VASP differed by 0.01 eV per atom on average in the coupling's effect on the formation energy.", "The hull is built from a list of measured and predicted phases of these elements, in the same method. Most of those were relaxed by a learned potential and then loosely by DFT, which in a few left the potential's cell as it was.", "In our tests the cohesive energies of 22 transition metals missed by 0.4 eV per atom on average, and a compound carries its elements' errors in proportion.", "Without spin–orbit coupling, which lowers free atoms of Tl, Pb, Bi and Po, the cohesive energy is too high.", "The states at the Fermi level are averaged over about 0.1 eV.", "A label such as Ca1 counts that element's sites, in the structure's order.", "The formation energy is relative to fcc Ca, ferromagnetic bcc Fe and fcc Pb.", "Our list of phases has no other structure of this formula, so none was compared.", "r²SCAN puts the magnetic metals Cr, Fe and Co too low in energy beside many of their compounds, so one that has been made can seem unstable, most of all where that element is among its competing phases. In our tests, the formation energies of CoSb, Co₂P, Zr₂Co, HfCo₂, FeGe, FeSi and Cr₃Si lay about 0.1 to 0.2 eV per atom above measured ones, but those of Pt's alloys with Cr or Fe (CrPt₃, FePt, FePt₃ and Fe₃Pt) lay about as far below.", "r²SCAN can give a metal moments that are too large, or that the real one lacks, and can choose the wrong order."], "caution": "Some of these results are doubtful; see the notes after them.", "values": {"formation_energy_eV_per_atom": -0.379, "energy_above_hull_meV_per_atom": 245, "cohesive_energy_eV_per_atom": 2.99, "band_gap_eV": 0.0, "states_at_fermi_level_per_eV_per_atom": 0.46, "unenhanced_sommerfeld_coefficient_mJ_per_K2_per_mol_of_atoms": 1.08, "density_g_per_cm3": 5.53, "volume_Å3_per_atom": 29.3, "magnetic_order": "antiferromagnetic", "kind_of_order_is_decided_in_this_method": true, "net_moment_μB_per_formula_unit": 0.0, "formation_energy_with_spin_orbit_eV_per_atom": -0.406, "band_gap_with_spin_orbit_eV": 0.0, "states_at_fermi_level_with_spin_orbit_per_eV_per_atom": 0.55, "dimensions_of_bonding": 3, "is_polar": false, "nearest_neighbours_Å": {"Ca–Fe": 3.13, "Ca–Pb": 3.19, "Ca–Ca": 3.41}, "neighbours": {"Ca1": "8 Ca (2 at 3.41 and 6 at 3.84 Å) and 6 Pb at 3.43 Å", "Ca2": "2 Fe at 3.13 Å, 5 Pb (2 at 3.19, 1 at 3.28 and 2 at 3.53 Å) and 4 Ca at 3.84 Å", "Fe": "6 Ca at 3.13 Å and 2 Fe at 3.41 Å", "Pb": "9 Ca at 3.19 to 3.53 Å"}, "shortest_distances_of_other_pairs_Å": {"Fe–Pb": 3.93}, "lowest_mixture_of_other_formulas": [{"formula": "Ca2Pb", "space_group": "Pnma", "share_of_atoms": 0.667, "formation_energy_eV_per_atom": -0.717, "structure_is_from": "the Materials Project"}, {"formula": "CaPb", "space_group": "P4/mmm", "share_of_atoms": 0.222, "formation_energy_eV_per_atom": -0.656, "structure_is_from": "the Materials Project"}, {"formula": "Fe", "share_of_atoms": 0.111}], "energy_above_that_mixture_meV_per_atom": 245}, "structure": {"cell": {"a": 9.454, "c": 6.814}, "sites": [["Ca", "4d", "1/3", "2/3", 0], ["Ca", "6g", 0.2782, 0, 0.25], ["Fe", "2b", 0, 0, 0], ["Pb", "6g", 0.625, 0, 0.25]], "relaxed_in": "r²SCAN", "before_relaxation": {"source": "a calculated one from the Materials Project", "space_group": "P6_3/mcm", "cell": {"a": 9.6, "c": 6.695}, "sites": [["Ca", "4d", "1/3", "2/3", 0], ["Ca", "6g", 0.2713, 0, 0.25], ["Fe", "2b", 0, 0, 0], ["Pb", "6g", 0.6169, 0, 0.25]]}}, "notes_on_the_results": {"notes": ["The relaxed crystal is itself among the listed phases, one from the Materials Project, and the Materials Project or the COD lists a sample in its space group.", "In its magnetic order, a distortion shifts atoms by up to 0.01 Å, which is averaged out in the structure that is given."]}, "run_times": {"relaxation_and_ground_state": ["Our DFT code, r²SCAN single point, 2 runs (18 atoms): 14 s (80 k-points, light settings) and 38 s (36 k-points, spin-polarised) on 4 vCPUs (AMD EPYC).", "Our DFT code, r²SCAN single point, 9 runs (spin-polarised): from 12 s (18 atoms, 80 k-points, light settings) to 94 s (36 atoms, 108 k-points) on 16 vCPUs, summing to 7.8 min.", "Our DFT code, r²SCAN relaxation (18 atoms, 96 k-points, spin-polarised, 5 steps): 2.1 min on 16 vCPUs (AMD EPYC).", "Our DFT code, r²SCAN single point (18 atoms, 80 k-points, spin-polarised, light settings): 69 s on 4 vCPUs (AMD EPYC).", "Our DFT code, r²SCAN single point, 3 runs (spin-polarised, light settings): from 33 s (18 atoms, 96 k-points) to 64 s (36 atoms, 48 k-points) on 16 vCPUs (AMD EPYC), summing to 2.5 min.", "Our DFT code, r²SCAN relaxation (36 atoms, 40 k-points, spin-polarised, 5 steps): 43 s on 16 vCPUs (AMD EPYC).", "Our DFT code, r²SCAN single point with band energies (36 atoms, 108 k-points, bands at 78 k-points, spin-polarised): 3.4 min on 16 vCPUs (AMD EPYC).", "Our DFT code, r²SCAN single point with density of states (36 atoms, 30 k-points, 240-point k-mesh for the density of states, spin-polarised): 1.8 min on 16 vCPUs (AMD EPYC).", "Our DFT code, r²SCAN+SOC single point with density of states (36 atoms, 30 k-points, 240-point k-mesh for the density of states): 8.2 min on 16 vCPUs (AMD EPYC).", "Together these used 7.2 vCPU-hours."]}}